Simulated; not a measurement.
{"formula": "HfZrFeCu", "space_group": "F-43m", "property": "magnetocrystalline anisotropy and orbital moments", "method": {"name": "r²SCAN with spin–orbit coupling, by second variation with a local stand-in for r²SCAN's exchange–correlation kernel in the spins' response", "program": "dft", "known_error": "We haven't tested its orbital moments against measurements."}, "notes": ["Orbital moments are means over a site's atoms, within atomic spheres, in second variation, and positive where parallel to the atom's spin.", "The finest k-mesh has 512 points, with 49 empty bands and a smearing of 0.1 eV.", "The remaining notes are on the crystal's structure and ground state.", "r²SCAN puts the magnetic metals Cr, Fe and Co too low in energy beside many of their compounds, so one that has been made can seem unstable, most of all where that element is among its competing phases.", "r²SCAN can give a metal moments that are too large, or that the real one lacks, and can choose the wrong order."], "structure": {"cell": {"a": 6.426}, "sites": [["Hf", "4a", 0, 0, 0], ["Zr", "4b", 0.5, 0.5, 0.5], ["Fe", "4c", 0.25, 0.25, 0.25], ["Cu", "4d", 0.75, 0.75, 0.75]], "relaxed_in": "r²SCAN", "starting_structure": "a calculated one from the Alexandria database"}, "values": {"anisotropy_constant_MJ_per_m3": null, "orbital_moments_μB": {"spins along a": {"Hf": -0.02, "Zr": -0.027, "Fe": 0.025, "Cu": 0.006}}}, "ground_state": {"method": "r²SCAN", "program": "dft", "energy_above_hull_meV_per_atom": 97, "magnetic_order": "ferrimagnetic"}, "notes_on_the_results": {"notes": ["Spin–orbit coupling is added to the collinear state by second variation. In r²SCAN the spin moments within atomic spheres are Hf −0.32, Zr −0.37, Fe 1.66, Cu −0.08 μB.", "The crystal and its order are cubic, so to second order in the coupling no direction is favoured. The fourth-order constant that is left isn't calculated. In a metal it is usually some hundredths of a MJ/m³, but can be much more where an atom has a large orbital moment."]}, "run_times": {"this_property": ["r²SCAN single point with force-theorem magnetic anisotropy (4 atoms, 8×8×8 k-mesh, spin-polarised): 47 s on 4 vCPUs (Intel Xeon)."]}}